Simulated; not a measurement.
{"formula": "La3RuSi2", "space_group": "Pnma", "property": "plasma frequency and Fermi velocity", "method": {"name": "r²SCAN", "program": "The DFT code and BoltzTraP2 26.3.1", "known_error": "In our tests on 28 metals, its plasma frequencies missed the measured ones by 13% in the median and were mostly too high, most of all in the magnets Fe and FeSn, at 1.7 and 2.6 times the measured."}, "notes": ["BoltzTraP2 interpolated the bands from 440 irreducible k-points. The sums over the Fermi surface are at 300 K, without spin–orbit coupling. The plasma frequency is Drude's, unscreened. All electrons are taken to have one mean free path λ, which isn't calculated. Correlations that make electrons heavier are left out."], "values": {"plasma_frequency_eV": 1.73, "rms_fermi_velocity_1e5_m_per_s": 2.09, "resistivity_times_mean_free_path_1e-16_ohm_m2": 37.3, "lowest_plasma_frequency_eV": 0.97, "highest_plasma_frequency_eV": 2.55, "resistivity_times_mean_free_path_along_best_axis_1e-16_ohm_m2": 18.1, "resistivity_times_mean_free_path_along_worst_axis_1e-16_ohm_m2": 99.7}, "structure": {"cell": {"a": 12.241, "b": 4.417, "c": 11.545}, "sites": [["La", "4c", 0.0637, 0.25, 0.1168], ["La", "4c", 0.2138, 0.25, 0.7902], ["La", "4c", 0.3824, 0.25, 0.0502], ["Ru", "4c", 0.1229, 0.25, 0.3434], ["Si", "4c", 0.2909, 0.25, 0.4788], ["Si", "4c", 0.4716, 0.25, 0.8102]], "relaxed_in": "r²SCAN", "starting_structure": "a calculated one from the Alexandria database"}, "ground_state": {"method": "r²SCAN", "program": "dft", "energy_above_hull_meV_per_atom": 44, "magnetic_order": "none"}, "notes_on_the_results": {"notes": ["The plasma frequency is 2.55 eV along b, 1.22 along c and 0.97 along a, with a root mean square of 1.73. On their own k-mesh, these sums have 0.68 states per eV and atom at the Fermi level.", "The resistivity times λ is 18.1 × 10⁻¹⁶ Ω m² along b, 65.8 along c and 99.7 along a, with a harmonic mean of 37.3."]}, "run_times": {"this_property": ["r²SCAN single point with band energies, 7 runs (24 atoms, 84 k-points): from 22 s (bands at 32 k-points) to 98 s (bands at 320 k-points) on 16 vCPUs (AMD EPYC), summing to 7.5 min.", "BoltzTraP2, band interpolation and Boltzmann transport, 4 runs (24 atoms): from 3 s (15 bands, 168 irreducible k-points) to 5 s (15 bands, 32 irreducible k-points) on 4 vCPUs (AMD EPYC), summing to 16 s.", "Together these used 2.0 vCPU-hours."]}}